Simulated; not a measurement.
{"material": "amorphous SiO₂/largely crystalline HfO₂ with an oxide layer of 50% Li and 50% P", "family": "dipole layers between amorphous silica and largely crystalline hafnia", "design": {"dopant": "Li", "codopant": "P", "share": 50}, "added_cations_1e14_per_cm2": {"Li": 3.63, "P": 3.63}, "method": "Learned potentials made this structure. NEP89 quenched the two films, and PET-MAD relaxed them, and then, with every mass set to 25 u, melted the middle of the stack at 5000 K, held it at 3200 K for 4.5 ps, cooled it to 1400 K in 9 ps and then to 100 K, and relaxed it. r²SCAN at 500 eV (PAW, Γ point, dipole correction) then relaxed it for up to 12 steps, towards 0.12 eV/Å. Atoms tagged 0 stayed where the potentials put them, and those tagged 2 moved as one body. The undoped stacks' and crystalline oxides' values were calculated beforehand in the DFT code, with the same PAW files. A threshold shift is the vacuum step of a blank, which is the same stack with a layer of HfO₂, less this stack's. In trials with P alone, no chain of bonds joined the silica to the hafnia in 3 of 16 cells. The shift of such a cell is that of two separate faces with the oxide between them, and not of a bonded gate stack.", "check_against_measurements": "This method missed its check: for six elements, differences between mean shifts were 0.32 V off, where 0.25 was allowed and predicting no change gives 0.44. That supports a large change's direction, and not its size. The other quantities are unchecked. No measured shift was compared for Li. No measured shift was compared for P.", "limits": "There is no silicon channel, gate metal or fixed charge, and the layer was put at the interface by hand. The potentials have no explicit long-range electrostatics. PET-MAD's energies favour large dipoles more than r²SCAN's do, so it probably exaggerates differences between layers. The slab's free faces can set its gap. The melt's height is fixed by an assumed volume for each oxide, which the added thickness mostly repeats.", "note": "This is one small glass. Its step scatters from glass to glass by 0.6 to 1.2 V, depending on the layer, so only the mean of many is a prediction. A state's shares are as the DFT code divides it among the atoms, and another division would give other shares.", "zero_of_the_shifts": "The blank only adds HfO₂ to HfO₂, which should shift nothing, yet its vacuum step lies 0.26 ± 0.05 V from that of the stack with no layer, for an unknown cause. So the zero of these shifts is unsure by about that much, and those from the blank were mostly more negative than the measured ones.", "threshold_shift_of_all_cells_V": {"mean": -0.717, "standard_error": 0.1, "cells": 127, "mean_from_the_stack_with_no_layer": -0.445}, "r2SCAN": {"vacuum_step_hafnia_less_silica_eV": -2.365, "slab_gap_eV": 3.525, "highest_filled_state_shares": {"O": 0.95, "Si": 0.05, "Hf": 0.0, "Li": 0.0, "P": 0.0}, "lowest_empty_state_shares": {"O": 0.4, "Si": 0.0, "Hf": 0.6, "Li": 0.0, "P": 0.0}, "threshold_shift_V": 0.42, "largest_force_left_eV_per_angstrom": 0.096, "dopants": {"Li": {"effective_coordination_number": 2.8, "oxygen_bond_angstrom": 1.946, "share_of_its_oxygens_on_Si": 0.08, "share_of_its_oxygens_on_Hf": 0.75}, "P": {"effective_coordination_number": 3.89, "oxygen_bond_angstrom": 1.539, "share_of_its_oxygens_on_Si": 0.2, "share_of_its_oxygens_on_Hf": 0.53}}, "Si_O_Si_bridges": 46, "oxygens_on_one_Si": 5, "O_O_bonds": 0}, "structure_from_the_learned_potentials": {"cell_angstrom": [10.5, 10.5, 29.0], "elements": "O O O O O Si Si O Si Si Si Si O O O O O O Si O O O Si O Si Si O Si Si O O O O O O Si O O O O Si O O O O Si Si Si O O O Si Si Si O O O O O O O Si O O O Si O O Si Si O O Hf Hf O Hf Hf O Hf O O O O O Hf O O O O Hf O O Hf Hf Hf Hf Hf O Hf O O Hf Hf O O O O O O O O Hf O O Hf O Hf O O O O O Hf O O Hf O O O O O Hf O O O O Hf O Hf O O O Hf O O Li P P O O O Li O P P O O O Li O O O Li O", "tags": "11100010101011010011110001001100010111001110101101010011110111000111000021212112221112111112212111112221211122222222222121111112212221112112122211111111111111111111", "positions_angstrom": [[7.248, 0.53, 9.92], [1.345, 7.571, 9.959], [9.346, 8.529, 13.043], [3.056, 2.138, 5.327], [9.836, 2.84, 7.62], [6.588, 8.017, 8.577], [8.628, 7.034, 13.173], [6.633, 6.939, 7.373], [2.735, 8.266, 9.454], [5.746, 5.693, 6.885], [5.8, 3.441, 11.305], [9.728, 3.36, 6.066], [9.325, 9.501, 10.446], [3.108, 9.934, 13.463], [7.892, 8.933, 8.422], [2.391, 0.832, 11.414], [4.562, 0.267, 6.495], [6.863, 2.815, 7.56], [6.358, 6.355, 11.249], [0.805, 2.975, 11.829], [6.557, 2.197, 11.992], [6.467, 7.189, 9.902], [1.737, 2.535, 6.161], [1.404, 1.349, 7.237], [3.181, 6.99, 6.74], [1.137, 5.93, 10.061], [0.522, 5.616, 8.569], [4.098, 9.515, 7.361], [9.199, 9.817, 12.025], [3.311, 8.842, 10.904], [2.936, 9.624, 8.513], [5.341, 8.984, 8.25], [10.031, 4.957, 6.191], [10.382, 0.444, 12.245], [1.696, 6.51, 6.339], [0.87, 1.476, 11.34], [2.559, 5.442, 10.79], [1.04, 4.614, 13.584], [3.284, 7.019, 8.375], [5.412, 4.876, 8.246], [3.467, 10.197, 11.806], [0.491, 1.494, 9.753], [6.734, 4.768, 11.153], [1.871, 3.975, 6.93], [4.405, 3.886, 11.992], [6.883, 3.196, 5.965], [10.456, 4.409, 12.407], [3.677, 5.351, 11.973], [3.531, 8.483, 6.238], [3.303, 5.679, 13.512], [0.426, 2.668, 5.205], [2.131, 5.224, 14.541], [5.512, 3.273, 8.36], [0.095, 1.511, 8.193], [9.578, 5.819, 12.973], [7.35, 7.152, 12.204], [0.042, 5.183, 10.944], [6.603, 8.854, 15.368], [6.562, 4.777, 5.836], [5.054, 0.098, 11.665], [7.68, 10.337, 12.332], [8.492, 10.174, 9.218], [9.449, 0.382, 8.095], [4.343, 6.039, 6.16], [8.344, 2.953, 5.358], [6.599, 0.656, 11.448], [5.427, 2.811, 9.865], [4.819, 6.465, 11.685], [0.892, 5.282, 7.031], [4.426, 1.811, 6.118], [4.299, 2.592, 7.541], [5.72, 2.302, 5.27], [7.458, 1.803, 23.365], [0.65, 3.022, 19.656], [2.205, 0.66, 23.784], [0.275, 8.283, 19.623], [3.957, 1.81, 23.364], [5.876, 9.505, 20.153], [6.025, 0.353, 18.574], [2.202, 5.913, 23.792], [0.454, 3.063, 21.786], [9.205, 8.353, 23.734], [7.756, 3.996, 14.819], [0.312, 6.982, 18.01], [3.82, 3.242, 19.504], [5.71, 0.659, 23.788], [4.065, 10.127, 18.448], [5.568, 7.067, 19.489], [0.859, 9.474, 17.962], [7.351, 2.942, 19.724], [7.551, 4.148, 18.204], [0.452, 5.588, 21.977], [3.953, 7.063, 23.362], [2.185, 0.439, 18.583], [9.206, 9.721, 22.255], [5.984, 5.461, 18.273], [7.536, 8.034, 19.64], [5.728, 4.362, 20.137], [9.377, 5.501, 18.389], [3.054, 7.555, 18.112], [9.203, 5.911, 23.795], [0.454, 1.806, 23.365], [5.706, 9.724, 22.259], [2.945, 2.232, 17.705], [5.705, 5.915, 23.791], [2.156, 9.329, 20.136], [6.381, 0.519, 16.595], [2.51, 4.011, 15.574], [7.457, 0.338, 21.967], [5.704, 3.101, 23.739], [9.206, 3.098, 23.747], [2.204, 9.727, 22.256], [2.202, 8.354, 23.728], [0.454, 8.314, 21.775], [7.456, 7.06, 23.364], [0.454, 0.341, 21.969], [9.204, 4.47, 22.272], [7.464, 3.061, 21.786], [5.701, 8.356, 23.734], [0.464, 4.102, 17.912], [3.956, 8.315, 21.776], [2.226, 1.696, 20.1], [1.21, 2.777, 16.493], [9.3, 3.977, 20.059], [8.337, 1.518, 14.429], [1.671, 7.932, 16.736], [9.217, 3.377, 12.958], [7.46, 8.31, 21.778], [3.954, 5.587, 21.979], [3.179, 9.345, 15.854], [3.958, 0.341, 21.972], [5.705, 4.475, 22.269], [2.207, 3.101, 23.739], [0.967, 9.313, 14.921], [7.694, 6.664, 18.211], [9.033, 5.444, 16.358], [0.453, 7.062, 23.361], [9.306, 6.854, 20.027], [4.044, 8.42, 19.581], [9.204, 0.654, 23.785], [9.181, 9.424, 19.972], [7.457, 5.587, 21.978], [2.202, 4.474, 22.268], [3.957, 3.063, 21.782], [6.39, 5.489, 16.192], [4.845, 8.835, 14.98], [7.255, 9.723, 16.383], [7.766, 5.42, 15.535], [10.084, 3.007, 15.338], [7.068, 9.135, 17.902], [5.434, 1.991, 19.504], [9.654, 10.389, 14.779], [2.155, 4.3, 20.128], [2.272, 10.104, 14.834], [8.872, 2.885, 14.372], [4.302, 4.455, 17.986], [8.74, 9.98, 16.325], [7.855, 1.218, 18.978], [9.368, 0.295, 18.035], [2.026, 1.065, 15.229], [1.751, 6.502, 15.428], [0.442, 1.567, 18.134], [4.028, 3.466, 16.47], [7.84, 6.634, 14.587]]}, "structure_after_r2SCAN": {"cell_angstrom": [10.5, 10.5, 29.0], "elements": "O O O O O Si Si O Si Si Si Si O O O O O O Si O O O Si O Si Si O Si Si O O O O O O Si O O O O Si O O O O Si Si Si O O O Si Si Si O O O O O O O Si O O O Si O O Si Si O O Hf Hf O Hf Hf O Hf O O O O O Hf O O O O Hf O O Hf Hf Hf Hf Hf O Hf O O Hf Hf O O O O O O O O Hf O O Hf O Hf O O O O O Hf O O Hf O O O O O Hf O O O O Hf O Hf O O O Hf O O Li P P O O O Li O P P O O O Li O O O Li O", "tags": "11100010101011010011110001001100010111001110101101010011110111000111000021212112221112111112212111112221211122222222222121111112212221112112122211111111111111111111", "positions_angstrom": [[7.309, 0.558, 9.913], [1.372, 7.577, 9.97], [9.49, 8.587, 13.007], [3.056, 2.138, 5.327], [9.836, 2.84, 7.62], [6.588, 8.017, 8.577], [8.841, 7.071, 13.137], [6.633, 6.939, 7.373], [2.762, 8.266, 9.453], [5.746, 5.693, 6.885], [5.883, 3.458, 11.285], [9.728, 3.36, 6.066], [9.379, 9.524, 10.43], [3.289, 10.052, 13.42], [7.892, 8.933, 8.422], [2.478, 0.821, 11.323], [4.562, 0.267, 6.495], [6.863, 2.815, 7.56], [6.507, 6.349, 11.238], [0.996, 2.974, 11.895], [6.634, 2.22, 11.994], [6.623, 7.217, 9.918], [1.737, 2.535, 6.161], [1.404, 1.349, 7.237], [3.181, 6.99, 6.74], [1.212, 5.927, 10.035], [0.522, 5.616, 8.569], [4.098, 9.515, 7.361], [9.292, 9.868, 12.003], [3.386, 8.833, 10.89], [2.936, 9.624, 8.513], [5.341, 8.984, 8.25], [10.031, 4.957, 6.191], [10.484, 0.482, 12.231], [1.696, 6.51, 6.339], [0.976, 1.506, 11.316], [2.669, 5.491, 10.75], [1.24, 4.658, 13.643], [3.284, 7.019, 8.375], [5.412, 4.876, 8.246], [3.57, 10.216, 11.743], [0.499, 1.554, 9.758], [6.848, 4.758, 11.111], [1.871, 3.975, 6.93], [4.506, 3.937, 11.986], [6.883, 3.196, 5.965], [10.672, 4.434, 12.437], [3.799, 5.411, 11.917], [3.531, 8.483, 6.238], [3.456, 5.803, 13.447], [0.426, 2.668, 5.205], [2.363, 5.324, 14.531], [5.512, 3.273, 8.36], [0.095, 1.511, 8.193], [9.844, 5.904, 12.929], [7.51, 7.087, 12.232], [0.184, 5.104, 10.927], [7.064, 8.99, 15.42], [6.562, 4.777, 5.836], [5.152, 0.111, 11.61], [7.776, 10.386, 12.334], [8.513, 10.162, 9.208], [9.449, 0.382, 8.095], [4.343, 6.039, 6.16], [8.344, 2.953, 5.358], [6.688, 0.687, 11.436], [5.464, 2.81, 9.868], [4.96, 6.494, 11.623], [0.892, 5.282, 7.031], [4.426, 1.811, 6.118], [4.299, 2.592, 7.541], [5.72, 2.302, 5.27], [7.96, 1.963, 23.383], [1.131, 3.185, 19.662], [2.707, 0.819, 23.803], [0.759, 8.437, 19.646], [4.459, 1.97, 23.383], [6.367, 9.68, 20.17], [6.523, 0.526, 18.603], [2.704, 6.073, 23.811], [0.956, 3.223, 21.804], [9.707, 8.512, 23.752], [8.087, 4.086, 14.962], [0.787, 7.121, 18.042], [4.289, 3.387, 19.5], [6.212, 0.819, 23.806], [4.558, 10.308, 18.45], [6.042, 7.246, 19.541], [1.337, 9.612, 17.986], [7.84, 3.107, 19.744], [8.023, 4.311, 18.236], [0.954, 5.748, 21.996], [4.455, 7.223, 23.38], [2.666, 0.595, 18.577], [9.708, 9.88, 22.274], [6.437, 5.626, 18.342], [8.018, 8.198, 19.67], [6.217, 4.526, 20.166], [9.84, 5.657, 18.407], [3.54, 7.734, 18.099], [9.705, 6.071, 23.813], [0.956, 1.966, 23.384], [6.208, 9.884, 22.278], [3.37, 2.405, 17.692], [6.207, 6.075, 23.81], [2.652, 9.498, 20.152], [6.864, 0.657, 16.63], [2.833, 4.129, 15.555], [7.959, 0.498, 21.985], [6.206, 3.261, 23.758], [9.708, 3.258, 23.766], [2.706, 9.886, 22.274], [2.704, 8.514, 23.746], [0.956, 8.474, 21.793], [7.958, 7.22, 23.383], [0.956, 0.501, 21.988], [9.706, 4.63, 22.291], [7.966, 3.22, 21.804], [6.203, 8.515, 23.752], [0.887, 4.236, 17.92], [4.458, 8.475, 21.794], [2.724, 1.852, 20.1], [1.568, 2.878, 16.48], [9.79, 4.148, 20.09], [8.582, 1.601, 14.497], [2.096, 8.051, 16.742], [9.429, 3.455, 13.039], [7.962, 8.47, 21.796], [4.456, 5.747, 21.997], [3.557, 9.509, 15.815], [4.46, 0.501, 21.99], [6.207, 4.635, 22.288], [2.709, 3.26, 23.758], [1.296, 9.385, 14.982], [8.155, 6.815, 18.266], [9.437, 5.613, 16.377], [0.955, 7.222, 23.38], [9.79, 7.017, 20.054], [4.519, 8.597, 19.572], [9.706, 0.814, 23.804], [9.683, 9.59, 19.998], [7.959, 5.747, 21.996], [2.704, 4.633, 22.287], [4.459, 3.223, 21.801], [6.785, 5.647, 16.285], [5.304, 9.16, 15.026], [7.737, 9.863, 16.416], [8.142, 5.544, 15.599], [10.385, 3.045, 15.397], [7.565, 9.289, 17.936], [5.924, 2.166, 19.507], [10.004, 10.534, 14.722], [2.639, 4.459, 20.138], [2.57, 10.209, 14.829], [9.144, 2.955, 14.46], [4.76, 4.619, 18.012], [9.218, 10.117, 16.338], [8.352, 1.385, 19.017], [9.862, 0.437, 18.054], [2.304, 1.163, 15.245], [2.048, 6.594, 15.461], [0.901, 1.704, 18.173], [4.379, 3.691, 16.477], [8.159, 6.708, 14.602]]}, "run_times": ["melt and quench of 2 cells with the learned potential PET-MAD, 64 runs (164 atoms): 2,331 to 5,961 s each on 4 vCPUs (AMD EPYC, Intel Xeon).", "r²SCAN relaxation, 128 runs (164 atoms): 110 to 1,378 s each on 16 vCPUs (AMD EPYC, Intel Xeon).", "HSE06 single point, 4 runs (164 atoms): 411 to 694 s each on 16 vCPUs (AMD EPYC, Intel Xeon)."]}